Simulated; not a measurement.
{"formula": "PtSnSe4", "space_group": "C2/m", "property": "Bader charges", "method": {"name": "r²SCAN+rVV10, with Bader's analysis of the density", "program": "our DFT code", "known_error": "In our tests on over 100 crystals, our DFT code's and VASP's mean charges of an element differed by 0.01 e in the median, and by about 0.3 e at most, in perchlorates, where our DFT code's match a calculation with all the electrons."}, "notes": ["Sites are numbered by element in the order of the structure's list, and are given only where an element's atoms differ by 0.05 e or more.", "A Bader charge is not an oxidation state: in a salt it's usually smaller, and in an alloy it also counts how the atoms share the space.", "Our own script averages the atoms' charges, and gives any maximum of the density on a bond between two like atoms of a non-metal or metalloid to those atoms.", "The values leave out spin–orbit coupling."], "caution": "The crystal's structure or ground state is in some doubt; see the notes after the results.", "structure": {"cell": {"a": 11.817, "b": 3.775, "c": 6.51, "beta": 100.85}, "sites": [["Pt", "2a", 0, 0, 0], ["Sn", "2d", 0, 0.5, 0.5], ["Se", "4i", 0.129, 0, 0.3553], ["Se", "4i", 0.3808, 0, 0.1054]], "relaxed_in": "r²SCAN+rVV10", "starting_structure": "a calculated one from the Open Quantum Materials Database"}, "values": {"mean_charges_e": {"Pt": 0.19, "Sn": 1.34, "Se": -0.38}, "charges_of_unlike_sites_e": {"Se1": -0.5, "Se2": -0.27}, "mean_basin_volumes_Å3": {"Pt": 17.7, "Sn": 16.7, "Se": 27.1}}, "ground_state": {"method": "r²SCAN+rVV10", "program": "our DFT code", "energy_above_hull_meV_per_atom": 7, "magnetic_order": "none"}, "notes_on_the_results": {"notes": ["The remaining notes are on the crystal's structure and ground state.", "The crystal's relaxation began in space group P-1 with 6 atoms in the primitive cell, and ended within 0.03 Å of the higher symmetry of space group C2/m.", "The crystal lies 7 meV per atom above another structure of this formula, one from our own calculations in space group P-1.", "At its size, the gap in r²SCAN+rVV10 is typically 20 to 40% too narrow, by our tests, and can be under half the real one."]}, "run_times": {"this_property": ["Our DFT code, r²SCAN+rVV10 single point with Bader charges (6 atoms, 288 k-points): 20 s on 4 vCPUs (AMD EPYC)."]}}